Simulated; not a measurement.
{"material": "I4₁md NbAs(001) on C2/m CuAl(11-2)", "family": "joints between two conductors", "design": {"substrate": "CuAl", "film": "NbAs", "fit": 1}, "method": "One abrupt interface between two stoichiometric slabs in vacuum, at 0 K, with the film strained to the substrate. Indices are on the axes of each space group's standard setting. Each crystal was relaxed beforehand in r²SCAN+rVV10 in VASP. The learned potential PET-MAD ranked its faces and endings, and with D3 chose the arrangement, and but for magnetic metals and some other magnets set the film's thinning and inner displacements and each slab's far face, which DFT holds as they are. On earlier builds of our DFT code (PAW, 480 eV, dipole correction), r²SCAN+rVV10 first relaxed up to 6 Å on each side of the interface, and the same atoms of each slab alone, for up to three pairs of endings. The reported pair is the one that then had the highest work of separation less the cost of its two cuts, which is the potential's less what the bare slabs gain in DFT. The (001) of NbAs is cut with its metal outermost. Wherever its bare slab's outer plane isn't yet wholly of As, the method starts that slab again with its outer bilayer slid and turned over, so that each Nb lies over an atom of As in the next bilayer, and each As over one of Nb. The film is then joined to the substrate again. PET-MAD, with D3, tries 48 placings of the two relaxed slabs as rigid bodies, and r²SCAN+rVV10 relaxes the best. That cell ends 0.19 J/m² above the first, so the first is reported. In the reported joined cell, NbAs's outer plane is still wholly of Nb. The other bare slab is the search's own, and may not be its lowest.", "check_against_measurements": {"summary": "The works were compared with published values for 30 pairs. The 6 pairs of solid elements, whose values rest on estimated surface energies, were 0.27 J/m² off (root mean square), but the 24 of a metal on a carbide, nitride or boride, mostly measured as liquid drops and then raised by 28% (the median by which the solid metals' calculated surface energies exceed their liquids' measured surface tensions), were 1.3 J/m² too high on average, and their differences hardly beat predicting none (1.15 against 1.26 J/m²). The work functions of 41 faces, nearly all of elements, were 0.31 eV off, and 0.11 eV too low on average. Works between other compounds, and the distance, are unchecked. About a fifth of the library was added after this comparison: most of its magnets, ordered alloys and semimetals, every crystal of over 24 atoms, and those with Pr, Nd or a noble gas.", "properties": {"work of separation": {"bar": "missed, with an error in a change of 1.18 J/m², against a bar of 0.45 and 1.44 for predicting no change", "least_change_taken_as_resolved": "1.45 J/m²"}, "contact potential": {"bar": "missed, with an error in a change of 0.41 eV, against a bar of 0.30 and 0.82 for predicting no change", "least_change_taken_as_resolved": "0.45 eV"}}}, "warnings": ["Nothing tests how far the two crystals would react in time, or whether this interface could be grown. Other faces, endings or oxygen contents can give very different values."], "caution": "Some of these results are doubtful; see the notes after them.", "substrate": {"formula": "CuAl", "space_group": "C2/m", "lattice_lengths_A": [11.932, 4.062, 6.834], "face": "(11-2)", "cells_in_the_ending": 1, "outer_planes_before_relaxing": "Cu, CuAl at 0.6 Å, CuAl₂ at 1.1 Å, CuAl at 1.5 Å", "on_the_relaxed_bare_face": "each element's outermost atom lies at a depth of 0.0 Å for Cu and 0.5 Å for Al", "bare_work_function_eV": 4.38}, "film": {"formula": "NbAs", "space_group": "I4_1md", "lattice_lengths_A": [3.454, 3.454, 11.718], "face": "(001)", "cells_in_the_ending": 1, "outer_planes_before_relaxing": "Nb, As at 1.0 Å, Nb at 2.9 Å", "on_the_relaxed_bare_face": "each element's outermost atom lies at a depth of 0.0 Å for As and 1.0 Å for Nb", "note": "The lattice lengths are the unstrained crystal's, and the bare levels the strained film's.", "bare_work_function_eV": 4.49}, "fit": "9 cells of NbAs(001) on 2 of CuAl(11-2), with [010] along [111], in 107.6 Å² and 172 atoms; the film is strained by +3.1% and −2.8% in the plane and +0.1% along its normal", "values": {"work_of_separation_J_per_m2": 1.59, "shortest_distance_across_A": 2.45, "contact_potential_eV": 0.11}, "standard_errors": {"work_of_separation_J_per_m2": 0.04, "shortest_distance_across_A": 0.06, "contact_potential_eV": 0.07}, "definitions": {"work_of_separation_J_per_m2": "The energy to part the interface into two relaxed slabs, with the film still strained.", "shortest_distance_across_A": "The shortest distance between an atom of the substrate and one of the film.", "contact_potential_eV": "The film's work function less the substrate's, on the bare faces that join.", "standard_errors": "Rough allowances for tied endings, a field in a slab, charge in r²SCAN's bands or a semimetal's gap on the k-mesh. They aren't statistical, and leave out the method's own error."}, "search": ["the learned potential PET-MAD, with D3's dispersion, relaxed 30 placings of 3 pairs of endings, and has a work of separation of 3.74 J/m² for this one, against its own bare slabs", "CuAl ends, before relaxing and in one cell of its face, in Cu, CuAl at 0.6 Å, CuAl₂ at 1.1 Å, CuAl at 1.5 Å", "NbAs ends, before relaxing and in one cell of its face, in Nb, As at 1.0 Å, Nb at 2.9 Å"], "other_endings": ["ranked 0.07 J/m² behind, before the first pair was started again, was the pair with CuAl ending in CuAl, CuAl₂ at 0.6 Å, CuAl at 0.9 Å, CuAl at 1.4 Å", "ranked 0.09 J/m² behind, before the first pair was started again, was the pair with CuAl ending in Cu, Cu at 0.6 Å, CuAl at 1.1 Å, CuAl₂ at 1.7 Å", "only the first pair of endings was started again, so the others' values aren't given", "another pair of endings tied with the first, in that ranking or in the potential's alone"], "bonding": "shortest distance across 2.45 Å (Nb–Cu, the film's atom first); contacts within 1.17 times their covalent radii and 0.7 Å of both atoms' shortest: Nb–Cu 13.9 per nm² at 2.45–3.25 Å, As–Cu 1.9 per nm² at 2.52–2.54 Å, Nb–Al 15.8 per nm² at 2.70–3.28 Å, As–Al 0.9 per nm² at 2.77 Å", "structure": {"cell_A": [[-6.292, 8.536, 0.0], [-6.312, -8.536, 0.0], [0.0, 0.0, 35.84]], "symbols": "Cu Al Al Cu Al Cu Al Al Cu Cu Cu Al Al Cu Al Cu Al Al Cu Cu Cu Al Al Cu Al Cu Al Al Cu Cu Cu Al Al Cu Al Cu Al Al Cu Cu Cu Al Al Cu Al Cu Al Al Cu Cu Cu Al Al Cu Al Cu Al Al Cu Cu Cu Al Al Cu Al Cu Al Al Cu Cu Cu Al Al Cu Al Cu Al Al Cu Cu Cu Al Al Cu Al Cu Al Al Cu Cu Cu Al Al Cu Al Cu Al Al Cu Cu As Nb As Nb As Nb As Nb As Nb As Nb As Nb As Nb As Nb As Nb As Nb As Nb As Nb As Nb As Nb As Nb As Nb As Nb As Nb As Nb As Nb As Nb As Nb As Nb As Nb As Nb As Nb As Nb As Nb As Nb As Nb As Nb As Nb As Nb As Nb As Nb", "substrate_atoms": 100, "positions_from_the_learned_potential_A": [[-4.44, 1.14, 6.58], [-11.36, -1.17, 6.91], [-4.59, 3.49, 6.96], [-9.41, -2.8, 7.01], [-8.85, -0.25, 6.91], [-2.36, 2.25, 7.29], [-7.32, -4.21, 7.36], [-6.53, -7.5, 7.71], [-7.28, -1.73, 7.85], [-5.26, 5.39, 8.32], [-3.18, 4.08, 8.96], [-3.94, 1.5, 9.05], [-9.51, -1.95, 9.32], [-1.81, 0.14, 9.45], [-7.73, -5.89, 9.62], [-7.3, -3.39, 9.83], [-5.92, 7.29, 9.88], [-5.18, 3.74, 10.28], [-5.97, 1.22, 10.36], [-10.22, -0.19, 10.91], [-8.18, -1.56, 11.43], [-8.98, -4.08, 11.46], [-1.9, 0.92, 11.85], [-6.85, -5.49, 11.97], [-6.42, -2.98, 12.14], [-5.98, 8.07, 12.3], [-4.63, 1.66, 12.42], [-10.16, -1.88, 12.81], [-4.63, 4.14, 12.84], [-2.61, 2.79, 13.33], [-6.87, -7.16, 13.87], [-7.64, -1.25, 13.99], [-6.9, -4.68, 14.39], [-5.52, 5.95, 14.49], [-11.51, -0.13, 14.66], [-4.7, 2.44, 14.82], [-9.61, -4.02, 14.95], [-2.7, 0.94, 14.96], [-9.69, -1.56, 15.26], [-7.6, -2.88, 16.01], [-5.5, 4.28, 16.53], [-6.28, -6.64, 16.32], [-5.35, 6.73, 17.17], [-4.19, 0.22, 17.06], [-3.88, 2.67, 17.29], [-9.63, -3.32, 17.29], [-8.7, -1.01, 17.36], [-7.78, -4.83, 17.76], [-1.98, 1.23, 17.19], [-6.62, 0.0, 18.05], [-10.74, 1.14, 6.58], [-5.06, -1.17, 6.91], [-4.6, -5.05, 6.96], [-3.1, -2.8, 7.01], [-2.55, -0.25, 6.91], [-8.66, 2.25, 7.29], [-7.31, 4.32, 7.36], [-6.52, 1.04, 7.71], [-7.27, 6.81, 7.85], [-5.27, -3.15, 8.32], [-9.49, 4.08, 8.96], [-10.24, 1.5, 9.05], [-3.21, -1.95, 9.32], [-8.12, 0.14, 9.45], [-7.72, 2.65, 9.62], [-7.29, 5.14, 9.83], [-5.93, -1.25, 9.88], [-5.19, -4.8, 10.28], [-5.98, -7.31, 10.36], [-3.92, -0.19, 10.91], [-1.88, -1.56, 11.43], [-8.97, 4.46, 11.46], [-8.2, 0.92, 11.85], [-6.84, 3.05, 11.97], [-6.41, 5.56, 12.14], [-5.99, -0.47, 12.3], [-10.93, 1.66, 12.42], [-3.86, -1.88, 12.81], [-4.64, -4.39, 12.84], [-8.88, 2.78, 13.35], [-6.83, 1.36, 13.89], [-1.36, -1.22, 13.93], [-6.88, 3.84, 14.43], [-5.5, -2.61, 14.57], [-5.19, -0.13, 14.74], [-4.62, -6.08, 14.78], [-3.26, -3.97, 14.94], [-8.9, 0.95, 15.05], [-3.29, -1.47, 15.36], [-7.5, 5.8, 15.93], [-5.6, -4.3, 16.53], [-6.33, 1.78, 16.48], [-5.59, -1.88, 17.07], [-10.56, 0.48, 16.76], [-10.21, 2.89, 17.6], [-3.49, -3.14, 17.21], [-2.1, -1.21, 17.86], [-7.73, 3.94, 17.5], [-8.43, 1.42, 17.41], [-6.25, -8.19, 18.14], [-3.92, -2.06, 29.26], [-3.56, 0.31, 28.34], [-4.97, -0.64, 26.33], [-2.52, -1.12, 25.34], [-3.57, 0.31, 23.41], [-3.93, -2.08, 22.48], [-5.32, -3.04, 20.47], [-2.81, -3.48, 19.68], [-6.72, -3.96, 29.26], [-6.37, -1.58, 28.34], [-7.77, -2.54, 26.33], [-5.32, -3.01, 25.34], [-6.37, -1.6, 23.41], [-6.74, -3.96, 22.43], [-8.21, -4.84, 20.49], [-5.77, -5.38, 19.55], [-3.21, 2.68, 29.26], [-9.17, -3.48, 28.34], [-4.26, 4.1, 26.33], [-8.12, -4.91, 25.34], [-9.17, -3.49, 23.41], [-3.24, 2.68, 22.45], [-4.69, 1.8, 20.47], [-2.27, 1.28, 19.62], [-8.11, 3.63, 29.26], [-7.76, 6.0, 28.34], [-2.87, -3.49, 26.33], [-6.71, 4.57, 25.34], [-7.76, 5.99, 23.42], [-8.12, 3.62, 22.48], [-9.56, 2.69, 20.52], [-7.12, 2.24, 19.54], [-10.92, 1.73, 29.26], [-4.27, -4.43, 28.34], [-5.67, -5.38, 26.33], [-9.51, 2.68, 25.34], [-4.29, -4.44, 23.42], [-10.93, 1.73, 22.48], [-6.07, -7.71, 20.53], [-9.91, 0.37, 19.5], [-1.11, -0.16, 29.26], [-7.07, -6.33, 28.34], [-2.16, 1.25, 26.33], [-6.03, -7.75, 25.34], [-7.09, -6.32, 23.41], [-1.09, -0.17, 22.5], [-2.48, -1.11, 20.6], [-6.37, 6.89, 19.8], [-6.02, 0.79, 29.26], [-5.66, 3.16, 28.34], [-7.06, 2.2, 26.33], [-4.61, 1.73, 25.34], [-5.67, 3.15, 23.41], [-6.02, 0.77, 22.45], [-7.4, -0.16, 20.47], [-4.82, -0.68, 19.65], [-8.82, -1.11, 29.26], [-8.46, 1.26, 28.34], [-9.87, 0.31, 26.33], [-7.42, -0.17, 25.34], [-8.47, 1.25, 23.41], [-8.8, -1.11, 22.46], [-10.15, -2.02, 20.47], [-7.72, -2.51, 19.4], [-5.31, 5.53, 29.26], [-11.27, -0.64, 28.34], [-6.36, 6.95, 26.33], [-10.22, -2.06, 25.34], [-11.24, -0.64, 23.41], [-5.29, 5.53, 22.46], [-6.7, 4.52, 20.54], [-4.32, 4.19, 19.51]], "relaxed_positions_A": [[-4.44, 1.14, 6.58], [-11.36, -1.17, 6.91], [-4.59, 3.49, 6.96], [-9.41, -2.8, 7.01], [-8.85, -0.25, 6.91], [-2.36, 2.25, 7.29], [-7.32, -4.21, 7.36], [-6.53, -7.5, 7.71], [-7.28, -1.73, 7.85], [-5.26, 5.39, 8.32], [-3.18, 4.08, 8.96], [-3.94, 1.5, 9.05], [-9.51, -1.95, 9.32], [-1.81, 0.14, 9.45], [-7.73, -5.89, 9.62], [-7.3, -3.39, 9.83], [-5.92, 7.29, 9.88], [-5.18, 3.74, 10.28], [-5.97, 1.22, 10.36], [-10.22, -0.19, 10.91], [-8.18, -1.56, 11.43], [-8.98, -4.08, 11.46], [-1.9, 0.92, 11.85], [-6.85, -5.49, 11.97], [-6.42, -2.98, 12.14], [-5.98, 8.07, 12.3], [-4.63, 1.66, 12.42], [-10.16, -1.88, 12.81], [-4.63, 4.14, 12.84], [-2.62, 2.77, 13.36], [-6.87, -7.18, 13.86], [-7.65, -1.24, 14.0], [-6.91, -4.71, 14.39], [-5.54, 5.94, 14.54], [-11.48, -0.12, 14.68], [-4.69, 2.4, 14.86], [-9.65, -4.06, 15.0], [-2.64, 0.95, 15.06], [-9.69, -1.58, 15.31], [-7.63, -2.91, 15.97], [-5.53, 4.23, 16.59], [-6.38, -6.69, 16.34], [-5.36, 6.68, 17.22], [-4.24, 0.2, 17.06], [-3.98, 2.64, 17.51], [-9.62, -3.31, 17.36], [-8.65, -1.04, 17.42], [-7.79, -4.82, 17.9], [-2.06, 1.2, 17.35], [-6.6, -0.0, 18.16], [-10.74, 1.14, 6.58], [-5.06, -1.17, 6.91], [-4.6, -5.05, 6.96], [-3.1, -2.8, 7.01], [-2.55, -0.25, 6.91], [-8.66, 2.25, 7.29], [-7.31, 4.32, 7.36], [-6.52, 1.04, 7.71], [-7.27, 6.81, 7.85], [-5.27, -3.15, 8.32], [-9.49, 4.08, 8.96], [-10.24, 1.5, 9.05], [-3.21, -1.95, 9.32], [-8.12, 0.14, 9.45], [-7.72, 2.65, 9.62], [-7.29, 5.14, 9.83], [-5.93, -1.25, 9.88], [-5.19, -4.8, 10.28], [-5.98, -7.31, 10.36], [-3.92, -0.19, 10.91], [-1.88, -1.56, 11.43], [-8.97, 4.46, 11.46], [-8.2, 0.92, 11.85], [-6.84, 3.05, 11.97], [-6.41, 5.56, 12.14], [-5.99, -0.47, 12.3], [-10.93, 1.66, 12.42], [-3.86, -1.88, 12.81], [-4.64, -4.39, 12.84], [-8.89, 2.78, 13.37], [-6.84, 1.35, 13.9], [-1.36, -1.24, 13.96], [-6.87, 3.83, 14.44], [-5.52, -2.63, 14.61], [-5.16, -0.15, 14.72], [-4.65, -6.09, 14.8], [-3.29, -3.99, 14.98], [-8.88, 0.99, 15.16], [-3.29, -1.5, 15.42], [-7.54, 5.74, 15.98], [-5.66, -4.32, 16.58], [-6.37, 1.72, 16.47], [-5.63, -1.89, 17.1], [-10.57, 0.42, 16.85], [-10.28, 2.81, 17.59], [-3.52, -3.18, 17.31], [-2.08, -1.24, 17.93], [-7.8, 3.89, 17.57], [-8.42, 1.42, 17.52], [-6.22, -8.19, 18.21], [-3.81, -1.98, 29.46], [-3.45, 0.4, 28.54], [-4.85, -0.56, 26.53], [-2.41, -1.03, 25.54], [-3.46, 0.39, 23.61], [-3.83, -1.99, 22.66], [-5.2, -2.96, 20.61], [-2.67, -3.37, 19.81], [-6.61, -3.87, 29.46], [-6.26, -1.5, 28.54], [-7.66, -2.45, 26.53], [-5.21, -2.93, 25.54], [-6.27, -1.51, 23.59], [-6.61, -3.87, 22.61], [-8.07, -4.77, 20.66], [-5.67, -5.31, 19.67], [-3.1, 2.77, 29.46], [-9.06, -3.4, 28.54], [-4.15, 4.18, 26.53], [-8.01, -4.83, 25.54], [-9.05, -3.39, 23.6], [-3.12, 2.77, 22.63], [-4.54, 1.83, 20.62], [-2.1, 1.36, 19.79], [-8.0, 3.72, 29.46], [-7.65, 6.09, 28.54], [-2.76, -3.4, 26.53], [-6.6, 4.66, 25.54], [-7.65, 6.07, 23.61], [-8.02, 3.7, 22.64], [-9.42, 2.76, 20.61], [-6.95, 2.3, 19.63], [-10.8, 1.82, 29.46], [-4.16, -4.34, 28.54], [-5.56, -5.3, 26.53], [-9.4, 2.76, 25.54], [-4.17, -4.36, 23.61], [-10.8, 1.82, 22.62], [-5.93, -7.65, 20.67], [-9.79, 0.45, 19.62], [-1.0, -0.08, 29.46], [-6.96, -6.24, 28.54], [-2.05, 1.34, 26.53], [-5.91, -7.67, 25.54], [-6.96, -6.23, 23.6], [-0.98, -0.08, 22.68], [-2.4, -1.02, 20.76], [-6.3, 6.97, 19.91], [-5.9, 0.87, 29.46], [-5.55, 3.24, 28.54], [-6.95, 2.29, 26.53], [-4.5, 1.81, 25.54], [-5.56, 3.23, 23.6], [-5.91, 0.86, 22.61], [-7.27, -0.09, 20.59], [-4.71, -0.61, 19.72], [-8.71, -1.03, 29.46], [-8.35, 1.35, 28.54], [-9.75, 0.39, 26.53], [-7.31, -0.08, 25.54], [-8.36, 1.33, 23.59], [-8.7, -1.03, 22.6], [-10.09, -1.92, 20.59], [-7.66, -2.46, 19.57], [-5.2, 5.61, 29.46], [-11.16, -0.55, 28.54], [-6.25, 7.03, 26.53], [-10.11, -1.98, 25.54], [-11.13, -0.55, 23.6], [-5.18, 5.62, 22.64], [-6.57, 4.59, 20.68], [-4.18, 4.25, 19.67]], "largest_force_eV_per_A": 0.104}, "notes_on_the_results": {"warnings": ["Alone, the slab of NbAs has rearranged, moving an atom of Nb by 2.1 Å. Its bare levels are that slab's, and the work is measured against it.", "The new slab is one more start, and not a search of the face's reconstructions, and the second joined cell is one more placing. A lower joined cell would have a higher work, and could have another line-up and dipole. The comparison with measurements had each search's own bare slabs and joined cell, so it doesn't test a work that is found this way.", "The pairs of endings were ranked before this one was started again, and another could come first if it were too. The standard errors don't allow for that."]}, "run_times": ["structure search with the learned potential PET-MAD and D3 (172 atoms): 330 s on 16 vCPUs (AMD EPYC).", "r²SCAN+rVV10 relaxation of a slab in our DFT code, 7 runs (72 to 172 atoms): 113 to 920 s each on 16 vCPUs (AMD EPYC, Intel Xeon).", "r²SCAN+rVV10 single point of a slab in our DFT code, 7 runs (72 to 172 atoms): 146 to 863 s each on 16 vCPUs (AMD EPYC, Intel Xeon).", "r²SCAN+rVV10 single point of a slab in our DFT code, 2 runs (172 atoms): 179 to 250 s each on 32 vCPUs (AMD EPYC, Intel Xeon).", "r²SCAN+rVV10 single point of a slab in our DFT code, 3 runs (72 to 100 atoms): 67 to 105 s each on 16 vCPUs (AMD EPYC, Intel Xeon).", "r²SCAN+rVV10 relaxation of a slab in our DFT code (72 atoms): 140 s on 8 vCPUs (Intel Xeon).", "search of a film's placings with the learned potential PET-MAD and D3 (172 atoms): 100 s on 16 vCPUs (Intel Xeon).", "r²SCAN+rVV10 relaxation of a slab in our DFT code (172 atoms): 794 s on 16 vCPUs (Intel Xeon)."]}